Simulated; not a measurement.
{"formula": "Li2O2", "space_group": "Pnma", "property": "Bader charges", "method": {"name": "r²SCAN, with Bader's analysis of the density", "program": "our DFT code", "known_error": "In our tests on over 100 crystals, our DFT code's and VASP's mean charges of an element differed by 0.01 e in the median, and by about 0.3 e at most, in perchlorates, where our DFT code's match a calculation with all the electrons."}, "notes": ["A Bader charge is not an oxidation state: in a salt it's usually smaller, and in an alloy it also counts how the atoms share the space.", "Our own script averages the atoms' charges, and gives any maximum of the density on a bond between two like atoms of a non-metal or metalloid to those atoms.", "The remaining notes are on the crystal's structure and ground state.", "The gap in r²SCAN is typically 20 to 30% too narrow, by our tests."], "caution": "The crystal's structure or ground state is in some doubt; see the notes after the results.", "values": {"mean_charges_e": {"Li": 0.89, "O": -0.89}, "mean_basin_volumes_Å3": {"Li": 2.8, "O": 13.3}}, "structure": {"cell": {"a": 5.306, "b": 3.955, "c": 6.134}, "sites": [["Li", "4c", 0.0693, 0.25, 0.1373], ["Li", "4c", 0.0981, 0.25, 0.6104], ["O", "8d", 0.2489, 0.5588, 0.3765]], "relaxed_in": "r²SCAN", "starting_structure": "a calculated one from the Alexandria database"}, "ground_state": {"method": "r²SCAN", "program": "our DFT code", "energy_above_hull_meV_per_atom": 15, "magnetic_order": "none"}, "notes_on_the_results": {"notes": ["The remaining notes are on the crystal's structure and ground state.", "The crystal lies 15 meV per atom above another structure of this formula, one from the Materials Project in space group P6_3/mmc."]}, "run_times": {"this_property": ["Our DFT code, r²SCAN single point with Bader charges (16 atoms, 280 k-points): 17 s on 4 vCPUs (Intel Xeon)."]}}